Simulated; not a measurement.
{"formula": "CsLuW2O8", "space_group": "P2/c", "property": "Seebeck coefficient against doping and temperature", "of": {"carriers": "electrons"}, "method": {"name": "Boltzmann equation at a constant relaxation time, on HSE06's bands with spin–orbit coupling, as our own script fitted them to its levels and r²SCAN's", "program": "The DFT code and BoltzTraP2 26.3.1", "known_error": "In our only tests with gaps over 1 eV in r²SCAN, on three oxides and TiCoSb, whose gaps reach 2.2 eV, it fell short of all 14 measured coefficients, typically by a third."}, "notes": ["BoltzTraP2 interpolated the bands from 108 k-points that symmetry leaves distinct, and misses further points near the edges by about 2 meV.", "Each mass is that of one parabolic band with as many electrons and the same conductivity or Seebeck coefficient.", "While one sign of carrier conducts, the coefficient depends on how the relaxation time changes with energy, and not on its length. The second set of values has scattering in proportion to the density of states, which in doped crystals missed measurements by more, nearly always falling short, and sometimes had the wrong sign.", "The highest power factor is sought among the dopings of 10¹⁷ to 10²¹ per cm³ that give the coefficient the carriers' own sign, and leave the Fermi level within 0.5 eV of the gap.", "Doping only moves the Fermi level in the static crystal's bands, which is crude at 10²¹ per cm³. Phonon drag and polarons are left out, and whether the crystal can be so doped or so heated isn't calculated.", "The remaining notes are on the crystal's structure and ground state.", "In a wide-gap oxide of Ti, V, Nb, Ta, Mo or W, the gap in r²SCAN is typically 0 to 15% below the measured edge of absorption, by our tests."], "caution": "Some of these results are doubtful; see the notes after them.", "structure": {"cell": {"a": 9.58, "b": 5.103, "c": 7.36, "beta": 95.17}, "sites": [["Cs", "2e", 0, 0.0868, 0.25], ["Lu", "2f", 0.5, 0.0211, 0.25], ["W", "4g", 0.3121, 0.482, 0.4987], ["O", "4g", 0.145, 0.3913, 0.9573], ["O", "4g", 0.2959, 0.183, 0.6224], ["O", "4g", 0.3346, 0.3442, 0.2662], ["O", "4g", 0.4496, 0.2535, 0.9754]], "relaxed_in": "r²SCAN", "starting_structure": "a measured one from the Crystallography Open Database"}, "values": {"net_doping_per_cm3": [1e+18, 1e+19, 1e+20, 1e+21], "seebeck_coefficient_microvolt_per_K": {"300 K": [-699, -501, -304, -119], "600 K": [-752, -553, -354, -152], "900 K": [-770, -572, -373, -169]}, "seebeck_coefficient_with_scattering_by_density_of_states_microvolt_per_K": {"300 K": [-663, -465, -272, -102], "600 K": [-734, -535, -337, -141], "900 K": [-759, -561, -362, -160]}, "seebeck_coefficient_by_axis_microvolt_per_K": {"best conducting": {"300 K": [-728, -530, -333, -140], "600 K": [-771, -573, -374, -168], "900 K": [-784, -585, -386, -180]}, "second": {"300 K": [-673, -475, -277, -78], "600 K": [-710, -512, -312, -103], "900 K": [-730, -531, -332, -125]}, "third": {"300 K": [-624, -426, -226, -25], "600 K": [-674, -476, -277, -74], "900 K": [-708, -510, -311, -109]}}, "conductivity_over_relaxation_time_1e18_per_ohm_m_s": {"300 K": [0.0055, 0.055, 0.54, 5.2], "600 K": [0.0047, 0.047, 0.46, 4.3], "900 K": [0.0038, 0.038, 0.37, 3.4]}, "conductivity_over_relaxation_time_by_axis_1e18_per_ohm_m_s": {"best conducting": {"300 K": [0.0095, 0.095, 0.97, 11], "600 K": [0.01, 0.1, 1.0, 10], "900 K": [0.0087, 0.087, 0.87, 8.2]}, "second": {"300 K": [0.0048, 0.048, 0.47, 3.7], "600 K": [0.0031, 0.031, 0.3, 2.4], "900 K": [0.0021, 0.021, 0.2, 1.6]}, "third": {"300 K": [0.0021, 0.02, 0.19, 0.83], "600 K": [0.00093, 0.0092, 0.088, 0.54], "900 K": [0.00054, 0.0053, 0.051, 0.36]}}, "fermi_level_above_the_conduction_band_bottom_eV": {"300 K": [-0.15, -0.09, -0.03, 0.06], "600 K": [-0.35, -0.23, -0.11, 0.03], "900 K": [-0.57, -0.39, -0.21, -0.01]}, "conductivity_mass_in_electron_masses": {"300 K": [5.2, 5.2, 5.2, 5.5], "600 K": [6.0, 6.0, 6.1, 6.5], "900 K": [7.5, 7.5, 7.6, 8.3]}, "seebeck_mass_in_electron_masses": {"300 K": [4.9, 4.9, 4.9, 4.4], "600 K": [3.7, 3.7, 3.6, 3.1], "900 K": [2.8, 2.8, 2.8, 2.4]}, "highest_power_factor_over_relaxation_time_1e10_W_per_m_K2_s": {"300 K": 7.9, "600 K": 11, "900 K": 10}, "doping_at_that_power_factor_per_cm3": {"300 K": 6e+20, "600 K": 7e+20, "900 K": 7e+20}, "seebeck_coefficient_at_that_power_factor_microvolt_per_K": {"300 K": -160, "600 K": -190, "900 K": -197}, "gap_of_these_bands_eV": 4.91}, "ground_state": {"method": "r²SCAN", "program": "dft", "energy_above_hull_meV_per_atom": 0, "magnetic_order": "none"}, "notes_on_the_results": {"notes": ["The electrons are so heavy that they may hop rather than move in bands, which the calculation assumes.", "The bands are r²SCAN's, corrected by a fit to HSE06's own levels at 48 k-points. Near the edges the fit misses a point that is left out of it by about 14 meV, on average.", "The bands have a gap of 4.91 eV, against a gap of 3.80 eV in r²SCAN with spin–orbit coupling.", "Within 0.3 eV of their bottom, the conduction bands have minima at Γ (one valley), at the zone-boundary point k = (0.5, 0, 0) (one valley, 0.22 eV higher) and at the zone-boundary point k = (0, 0.5, 0) (one valley, 0.23 eV higher). Here k is in the reciprocal axes of the conventional cell. Near the valence band's top the fit misses one of HSE06's own levels by 51 meV. Valleys with a barrier of under 15 meV between them count as one.", "The values without an axis are for grains of all orientations side by side. In so low a symmetry the axes are the conductivity's principal ones, which are found anew at each doping and temperature. It can conduct under 5% as well along the third as it does at best, so the coefficient there is of little use."]}, "run_times": {"this_property": ["r²SCAN+SOC single point with band energies, 5 runs (24 atoms, 32 k-points): from 29 s (bands at 6 k-points) to 74 s (bands at 29 k-points) on 16 vCPUs (Intel Xeon), summing to 4.5 min.", "Gaussian-process model of a hybrid's correction to the bands, 4 runs: 1 to 2 s each on 4 vCPUs (Intel Xeon), summing to 6 s.", "HSE06+SOC single point with band energies, 6 runs (24 atoms, 12 k-points, light settings): from 1.8 min (bands at 6 k-points) to 2.9 min (bands at 9 k-points) on 32 vCPUs (Intel Xeon), summing to 14 min.", "BoltzTraP2, band interpolation and Boltzmann transport (24 atoms, 23 bands, 108 irreducible k-points): 4 s on 4 vCPUs (Intel Xeon).", "BoltzTraP2, band interpolation and search for valleys (24 atoms, 23 bands, 108 irreducible k-points): 2 s on 4 vCPUs (Intel Xeon).", "Together these used 8.5 vCPU-hours."]}}